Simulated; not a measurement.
{"formula": "Ba2LaPaO6", "space_group": "P2_1/c", "property": "electric field gradients and quadrupole couplings", "method": {"name": "r²SCAN", "program": "dft", "known_error": "In our tests on 74 crystals, 83 quadrupole couplings of various elements lay typically 10% from the measured ones, and within 25% four times in five, though small ones can be far off."}, "notes": ["The gradients are for atoms at rest. Vzz is the tensor's principal value of largest size. A coupling is the size of eQVzz/h, for the isotope's tabulated quadrupole moment Q (Stone, IAEA, INDC(NDS)-0833, 2021). A site's number counts its element's sites in the structure's order. The gradients are calculated with harder PAW data than usual, which can change the gradients at elements other than Pa by about a tenth.", "Spin–orbit coupling is left out, which can move the gradients at and beside Pa. In our tests it moved some heavy elements' by next to nothing, and Bi's in Bi₂Se₃ by over half.", "The remaining notes are on the crystal's structure and ground state.", "Few compounds of Pa have been made, so a missing competing phase is likelier than usual.", "Where empty 5f levels set the gap, that in r²SCAN can be far narrower than a hybrid functional's, and we haven't tested it against measurement.", "With spin–orbit coupling a gap in r²SCAN is usually too narrow, so it needn't be nearer the real one than the gap without."], "caution": "Some of these results are doubtful; see the notes after them.", "values": {"sites": {"Ba": {"Vzz_1e21_V_per_m2": -9.02, "asymmetry": 0.03, "isotope": "137Ba", "quadrupole_coupling_size_MHz": 51.5, "highest_NQR_line_MHz": 25.7}, "La": {"Vzz_1e21_V_per_m2": 3.74, "asymmetry": 0.45, "isotope": "139La", "quadrupole_coupling_size_MHz": 18.6, "highest_NQR_line_MHz": 3.9}, "Pa": {"Vzz_1e21_V_per_m2": 9.45, "asymmetry": 0.74, "Vzz_axis": "at 48° to its shortest bond (to O)"}, "O1": {"Vzz_1e21_V_per_m2": -1.49, "asymmetry": 0.75, "isotope": "17O", "quadrupole_coupling_size_MHz": 0.922, "highest_NQR_line_MHz": 0.254}, "O2": {"Vzz_1e21_V_per_m2": -1.84, "asymmetry": 0.78, "isotope": "17O", "quadrupole_coupling_size_MHz": 1.14, "highest_NQR_line_MHz": 0.312}, "O3": {"Vzz_1e21_V_per_m2": -1.7, "asymmetry": 0.94, "isotope": "17O", "quadrupole_coupling_size_MHz": 1.05, "highest_NQR_line_MHz": 0.281}}}, "structure": {"cell": {"a": 6.307, "b": 6.345, "c": 10.91, "beta": 125.12}, "sites": [["Ba", "4e", 0.2589, 0.031, 0.7498], ["La", "2a", 0, 0, 0], ["Pa", "2d", 0.5, 0, 0.5], ["O", "4e", 0.1737, 0.0279, 0.2636], ["O", "4e", 0.2727, 0.7007, 0.0463], ["O", "4e", 0.3515, 0.225, 0.051]], "relaxed_in": "r²SCAN", "starting_structure": "a calculated one from the Alexandria database"}, "ground_state": {"method": "r²SCAN", "program": "dft", "energy_above_hull_meV_per_atom": 0, "magnetic_order": "none"}, "notes_on_the_results": {"notes": ["Where the asymmetry is near 1, Vzz's sign and axis say little."]}, "run_times": {"this_property": ["r²SCAN single point with electric field gradients (20 atoms, 120 k-points, 800 eV cutoff): 24 s on 16 vCPUs (AMD EPYC)."]}}